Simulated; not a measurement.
{"formula": "V6GaSn", "space_group": "Pm-3", "property": "magnetocrystalline anisotropy and orbital moments", "method": {"name": "r²SCAN with spin–orbit coupling, in the projected form, by second variation, summed by tetrahedra, without the spins' canting", "program": "dft", "known_error": "On 20 ferromagnetic metals in our tests, given their measured structures and orders, it had the measured easy direction for 16 and the anisotropy constant within a factor of two for 10, but another order can reverse its sign. r²SCAN has no unique form for spins that can tilt. On 60 random magnets with small cells, in the DFT code but with smearing, older PAW data and coarser k-meshes, the spin–orbit part in its multicollinear form, which we trust less, differed from the projected form's by a median of 21%, and had the other sign for 6."}, "notes": ["The anisotropy is for 0 K, and includes the dipolar energy. We haven't tested the orbital moments against measurements.", "The remaining notes are on the crystal's structure and ground state.", "r²SCAN can give a metal moments that are too large, or that the real one lacks, and can choose the wrong order."], "caution": "The crystal's structure or ground state is in some doubt; see the notes after the results.", "structure": {"cell": {"a": 4.927}, "sites": [["V", "6f", 0.2433, 0, 0.5], ["Ga", "1a", 0, 0, 0], ["Sn", "1b", 0.5, 0.5, 0.5]], "relaxed_in": "r²SCAN", "starting_structure": "a calculated one from the Materials Project"}, "values": {"anisotropy_constant_MJ_per_m3": -0.091, "anisotropy_energy_meV_per_magnetic_atom": -0.011, "easy_plane_at_right_angles_to": "[111]", "direction_is_clear_of_the_k_point_error": true, "orbital_moments_μB": {"spins along [111]": {"V": -0.02}, "spins along [2 −1 −1]": {"V": -0.021}}}, "ground_state": {"method": "r²SCAN", "program": "dft", "energy_above_hull_meV_per_atom": 35, "magnetic_order": "antiferromagnetic"}, "notes_on_the_results": {"notes": ["In the calculated order, spins are opposed in all of the V–V pairs at 2.40 Å and in all at 2.53 Å. The real crystal's pattern can be another.", "Spin–orbit coupling is added to the collinear state by second variation. In r²SCAN the spin moments within atomic spheres are V ±1.35 μB.", "The spins lie in the plane at right angles to [111]. Along [111] they cost 0.0114 meV per magnetic atom more, so K = −0.091 MJ/m³, to within about 0.037 from the k-points and how they are summed. The order has less symmetry than the crystal, and these directions are for one of its domains.", "In meV per magnetic atom, the energy along [2 −1 −1] less that along [111] is made of −0.0179 from spin–orbit coupling in second variation with smearing, −0.0013 from removing the smearing and +0.0078 from the dipolar fields between the atoms (without a sample's shape). Half the change in each element's spin–orbit energy is V −0.0251, Ga +0.0004, Sn +0.0069. That splits what two elements cause together equally between them, and would add up to the first part if second order were exact.", "Orbital moments are means over a site's atoms, projected on orthogonalised (Löwdin) atomic orbitals, in second variation, and positive where parallel to the atom's spin.", "The dipolar part is summed over the spin density of the run without spin–orbit coupling. It leaves out each atom's field on itself, taking an atom to be all the points that lie nearest to it. With touching spheres as the atoms, it would be +0.0079 meV per magnetic atom, in place of +0.0078.", "In its projected form, r²SCAN sees the spin density only along the direction that is being tested, so a tilt of the spins away from that direction has no exchange field. Symmetry lets the spins cant when they lie along some of these directions. The projected form leaves out the energy of that canting, which can exceed the whole anisotropy, and reverse its sign.", "The finest k-mesh has 3,456 points. The directions' energies are summed on it by tetrahedra, which have no smearing but converge more slowly with the k-mesh. The density, the spin and orbital moments and the elements' shares have a Gaussian smearing of 0.1 eV. The PAW data and the cutoff, of 429 eV, are the defaults of the DFT code.", "The remaining notes are on the crystal's structure and ground state.", "In its magnetic order, a distortion strains the crystal by up to 0.6% and shifts atoms by up to 0.05 Å, which is averaged out in the structure that is given."]}, "run_times": {"this_property": ["r²SCAN single point (8 atoms, 432 k-points, spin-polarised): 36 s on 4 vCPUs (Intel Xeon).", "NumPy and SciPy, dipolar sum over the spin density: 4 s on 4 vCPUs (Intel Xeon).", "r²SCAN single point with force-theorem magnetic anisotropy, continued from the converged state (8 atoms, 432 k-points, 3,456-point k-mesh for the non-self-consistent bands, spin-polarised): 7.1 min on 4 vCPUs (Intel Xeon).", "Together these used 31 vCPU-minutes."]}}